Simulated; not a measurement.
{"formula": "SnSiSe3", "space_group": "P2_1/c", "property": "point defect", "of": {"defect": "P on Si's site"}, "method": {"name": "HSE06 supercell at one k-point, with the atoms held where r²SCAN+rVV10 left them after a search in PBEsol, and corrected for its size", "program": "VASP 6.6.1, with our DFT code for the band gap and the permittivities, and pydefect 0.10.1 for the correction"}, "notes": ["Charges from +1 to −1 were calculated, in a supercell of 60 atoms whose images lie 10.9 Å apart. There, at one mean-value k-point, away from Γ, VASP relaxed eleven defect structures with PBEsol, and then, with r²SCAN+rVV10, the best at each charge that the defect held. A relaxation stops, often at its first step in the second functional, once it is predicted to gain under 4 meV more in the first or 8 meV in the second, and that gain is counted. One that runs out of steps may have up to 50 meV left. The size correction (after Kumagai and Oba) uses a static permittivity of 9 to 29 by axis.", "Only the nearest neighbours are listed, so longer bonds may be left out.", "The remaining notes are on the crystal's structure and ground state.", "The gap in r²SCAN+rVV10 is typically 20 to 30% too narrow, by our tests."], "structure": {"cell": {"a": 7.502, "b": 10.893, "c": 7.007, "beta": 105.83}, "sites": [["Sn", "4e", 0.1307, 0.0617, 0.2821], ["Si", "4e", 0.3125, 0.7151, 0.4887], ["Se", "4e", 0.0481, 0.6756, 0.9072], ["Se", "4e", 0.23, 0.5156, 0.4224], ["Se", "4e", 0.5102, 0.7237, 0.8065]], "relaxed_in": "r²SCAN+rVV10", "starting_structure": "a calculated one from the Alexandria database"}, "values": {"host_band_gap_eV": 2.21, "stable_charges": [1, -1], "transition_levels": [{"charges": "+1/-1", "above_valence_band_eV": 1.03, "below_conduction_band_eV": 1.18}]}, "ground_state": {"method": "r²SCAN+rVV10", "program": "our DFT code", "energy_above_hull_meV_per_atom": 10, "magnetic_order": "none"}, "notes_on_the_results": {"notes": ["VASP then ran HSE06 on four of the defect's structures and on the perfect cell, with the atoms held. Those are the states that were stable in r²SCAN or might become so, and the hybrid hasn't tested any other charge. The valence-band top is the perfect cell's highest level, moved by r²SCAN's step from its k-point to the true top, and the gap of 2.2 eV is HSE06's by our DFT code. These values leave out spin–orbit coupling, which narrows the ground state's gap by 0.04 eV.", "As the Fermi level rises through the gap, the defect's charge goes from +1 to −1. (+1/−1) lies 1.03 eV above the valence-band top and 1.18 eV below the conduction-band bottom. It takes more than one electron at once (negative U), and there the charge 0 lies 0.21 eV higher.", "Counting from the valence-band top, the study from r²SCAN+rVV10's energies, in the same gap, has (+1/−1) at 0.91 eV.", "At a charge of +1, it has 4 Se at 2.19 to 2.28 Å, where Si had 4 Se at 2.25 to 2.32 Å. At a charge of −1, it has 3 Se at 2.28 to 2.33 Å, where Si had 4 Se at 2.25 to 2.32 Å (of which 1 Se is now 3.04 Å away), and lies 0.4 Å off the site."], "on_the_method": {"known_error": "Twenty donors' levels were 0.13 eV from measured ones on average, but the eight deeper than 0.1 eV were 0.3 off and the worst 1.2."}}, "run_times": {"this_property": ["Our DFT code, r²SCAN single point (20 atoms, 20 k-points): 14 s on 4 vCPUs (AMD EPYC).", "Our DFT code, r²SCAN single point (20 atoms, 90 k-points): 15 s on 16 vCPUs (AMD EPYC).", "Our DFT code, r²SCAN single point with band energies, 6 runs (20 atoms): from 10 s (20 k-points, bands at 15 k-points) to 21 s (20 k-points, bands at 62 k-points) on 16 vCPUs, summing to 86 s.", "Our DFT code, r²SCAN single point with band energies (20 atoms, 20 k-points, bands at 4 k-points): 18 s on 4 vCPUs (AMD EPYC).", "Our DFT code, HSE06 single point with band energies (20 atoms, 20 k-points, bands at 4 k-points): 3.2 min on 32 vCPUs (Intel Xeon).", "Our DFT code, r²SCAN DFPT Γ-point phonons, permittivity and Born charges with their ground state (20 atoms, 36 k-points, further k-points of its own for the field's response): 4.3 min on 16 vCPUs (Intel Xeon).", "pydefect, finite-size charge corrections, 19 runs: 2 to 5 s each on 4 vCPUs, summing to 52 s.", "Its runs, timed or not, include those on the perfect crystal, and the semilocal search for the defect's structures."]}}